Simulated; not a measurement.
{"formula": "Mg5ZrAg4", "space_group": "P4/mmm", "property": "orbital make-up of the electronic states", "method": {"name": "r²SCAN, with Löwdin's projections of the states", "program": "our DFT code", "known_error": "In our tests on 61 crystals, our DFT code and VASP agreed within 0.05 eV on a centre and 1 point on a share nine times in ten, but another choice of orbitals often changes a share by 10 to 60% of itself, and typically moves a centre by 0.1 eV, or by 0.3 for an early metal's d and 0.7 for a metal's p."}, "notes": ["Our DFT code projects the states on free atoms' orbitals, made orthogonal by Löwdin's method, and our own script averages over energy, so counts and shares are approximate.", "A shell's centre is the mean energy of the middle 80% of its filled states, over all its element's atoms, and its marks are the means around their 10% and 90% points. Its count includes its share of the bonds, so a formally empty shell has one too.", "Energies are from the Fermi level, and states are counted down to −12 eV, or −17 for Zr 4d. A shell may have gaps between its marks, so its centre is a mean and needn't be a level. Weight in a distant band can pull a mark far out, and the centre too.", "Densities of states are of both spins, and are converged to about 5%, except beside narrow peaks and in dips. Those at the Fermi level are averaged over about 0.1 eV, so beside a steep edge they take in its tail.", "The remaining notes are on the crystal's structure and ground state.", "r²SCAN can give a metal moments that are too large, or that the real one lacks, and can choose the wrong order."], "caution": "Some of these results are doubtful; see the notes after them.", "structure": {"cell": {"a": 3.212, "c": 18.378}, "sites": [["Mg", "1a", 0, 0, 0], ["Mg", "2g", 0, 0, 0.1886], ["Mg", "2g", 0, 0, 0.3776], ["Zr", "1d", 0.5, 0.5, 0.5], ["Ag", "2h", 0.5, 0.5, 0.0936], ["Ag", "2h", 0.5, 0.5, 0.2836]], "relaxed_in": "r²SCAN", "starting_structure": "a calculated one from the Alexandria database"}, "values": {"filled_shells": {"Zr 4d": {"electrons_per_atom": 3.5, "centre_eV": -1.19, "lower_mark_eV": -2.6, "upper_mark_eV": -0.3}, "Ag 4d": {"electrons_per_atom": 9.9, "centre_eV": -5.34, "lower_mark_eV": -6.0, "upper_mark_eV": -4.6}}, "states_at_the_fermi_level_per_eV_per_atom": 0.37, "mean_states_per_eV_per_atom_in_ranges_from_the_fermi_level": {"−1.5 to 0 eV": 0.44, "−0.3 to 0 eV": 0.4, "0 to 0.3 eV": 0.35, "0 to 1.5 eV": 0.33}, "shares_at_the_fermi_level_percent": {"Zr 4d": 33, "Ag 4d": 3, "the rest": 64}, "states_at_the_fermi_level_per_eV_per_atom_of_its_element": {"Zr 4d": 1.23, "Ag 4d": 0.025}}, "ground_state": {"method": "r²SCAN", "program": "our DFT code", "energy_above_hull_meV_per_atom": 23, "magnetic_order": "antiferromagnetic", "kind_of_order_is_decided_in_this_method": false}, "notes_on_the_results": {"notes": ["Within 1.5 eV of the Fermi level the density of states, per eV and atom and averaged over about 0.1 eV, is highest (0.51) at −0.70 eV. Within 1.5 eV of the Fermi level it is lowest (0.28) at +1.30 eV.", "The rest of the states lies in shells that aren't named, such as most elements' outer s, or in no orbital, as between the atoms. At the Fermi level it is so large that the named shells are a poor description. Most metals' empty p shells aren't projected on, so their neighbours' counts and shares take in part of that weight.", "The remaining notes are on the crystal's structure and ground state.", "The magnetic order is undecided, since the lowest states are too close to rank with confidence.", "In its magnetic order, a distortion strains the crystal by up to 0.3% and shifts atoms by up to 0.03 Å, which is averaged out in the structure that is given."]}, "run_times": {"this_property": ["Our DFT code, r²SCAN single point with density of states, 4 runs (40 atoms, 400-point k-mesh for the density of states, spin-polarised): from 4.2 min (99 k-points) to 21 min (255 k-points) on 16 vCPUs (AMD EPYC), summing to 41 min."]}}